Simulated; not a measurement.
{"material": "amorphous Ta₀.₈Zr₀.₂O₂.₄ on GaN", "family": "amorphous insulators on GaN and silicon carbide", "design": {"channel": "GaN", "host": "Ta", "guest": "Zr", "share": 0.2, "nitrogen": 0}, "what": "one periodic stack of amorphous Ta₀.₈Zr₀.₂O₂.₄ and GaN(0001), with two interfaces", "formula": "Ga120Ta24Zr6H18N120O81", "method": "Quenched from the melt with the learned potential PET-MAD, and partly relaxed in r²SCAN with the channel's inner planes held. The barriers use this stack's line-up, HSE06 edges for the channel, and dielectric-dependent PBE0 edges for the vibrating glass. The channel is two mirrored halves, whose backs are capped with hydrogen and face each other across a gap.", "check_against_measurements": {"summary": "Barriers for holes were compared with 18 photoemission values from three groups, mostly of simple oxides on GaN. A change of insulator within one group's values was 0.63 eV off, against 1.03 eV for predicting no change, but among the metal oxides alone it was hardly better than predicting no change. Barriers for electrons failed the same check (1.6 eV off, no better than no change), and oxynitrides, the interface's own dipole and the other properties are unchecked.", "properties": {"barrier for holes": {"bar": "missed, with an error in a change of 0.63 eV, where 0.5 was allowed and predicting no change gives 1.03", "least_change_taken_as_resolved": "0.65 eV"}}, "failed": {"barrier for electrons": "an error in a change of 1.63 eV, against a bar of 0.50 and 1.60 for predicting no change"}}, "known_limit": "Against 12 measured cases on GaN and SiC, ten of this method's conduction edges were within about 0.8 eV, as often high as low. MgO's was about 3 eV too low, and that of an oxide of Al and Ti 1.5 eV too high. So a change in the barrier for electrons between insulators was no better than predicting none.", "caveats": ["By our own rule, a cell is partly crystallised if its cations' strongest Bragg peak is over half a perfect crystal's. Glassy ones have 0.15 to 0.4 of it, and some lie between.", "The hybrid's gaps of these glasses can miss those of real films by about 2 eV either way. Silica's is 9.9 eV against a measured 8.9 (Afanas'ev and Stesmans, 2000), and MgO's barriers on GaN are 2.3 eV for holes and 0.1 for electrons, against a measured 1.2 and 2.8 (Supardan and colleagues, 2019)."], "against_photoemission": "This very pair wasn't compared. In the check's Ta₂O₅ on GaN, the insulator's conduction edge over the channel's valence edge is 0.78 eV above one group's measured value, and the barrier for holes is 0.44 eV above one group's measured value. This design may miss by another amount.", "quench_ps": 13.8, "partly_crystallised": false, "strongest_bragg_peak_of_the_cations": 0.263, "barriers_ev": {"electrons": 1.434, "holes": 0.974}, "r2scan_gap_at_one_k_point_ev": 2.379, "largest_force_left_ev_angstrom": 0.051, "structure_from_learned_potential": {"lattice_angstrom": [[9.567, 5.524, 0.0], [-9.567, 5.524, 0.0], [0.0, 0.0, 46.204]], "sites_fractional": [["Ga", 0.9944, 0.5003, 0.6055], ["Ga", 0.1638, 0.8381, 0.6092], ["Ga", 0.9927, 0.9991, 0.6044], ["Ga", 0.1606, 0.3357, 0.608], ["Ga", 0.3273, 0.6671, 0.6075], ["Ga", 0.3254, 0.1687, 0.6068], ["Ga", 0.5003, 0.5079, 0.6097], ["Ga", 0.6638, 0.8351, 0.6065], ["Ga", 0.4958, 0.0013, 0.6082], ["Ga", 0.6631, 0.3348, 0.6069], ["Ga", 0.8338, 0.6686, 0.6069], ["Ga", 0.8318, 0.1667, 0.607], ["N", 0.1625, 0.671, 0.594], ["N", 0.3314, 0.0031, 0.594], ["N", 0.1593, 0.1701, 0.5928], ["N", 0.3312, 0.5016, 0.5944], ["N", 0.4945, 0.8335, 0.5943], ["N", 0.4954, 0.3371, 0.5951], ["N", 0.6668, 0.6692, 0.5937], ["N", 0.8273, 0.9996, 0.5918], ["N", 0.663, 0.1667, 0.5945], ["N", 0.8287, 0.4996, 0.5923], ["N", 0.999, 0.8343, 0.5928], ["N", 0.9953, 0.3342, 0.5928], ["Ga", 0.1663, 0.6679, 0.5514], ["Ga", 0.3329, 1.0, 0.5516], ["Ga", 0.1658, 0.1676, 0.5508], ["Ga", 0.3334, 0.5, 0.5518], ["Ga", 0.4992, 0.8333, 0.5515], ["Ga", 0.4994, 0.3345, 0.5518], ["Ga", 0.6668, 0.6667, 0.5514], ["Ga", 0.8324, 0.9999, 0.5503], ["Ga", 0.6663, 0.1665, 0.5515], ["Ga", 0.8328, 0.5, 0.5506], ["Ga", 0.0002, 0.8329, 0.5509], ["Ga", 0.9996, 0.3331, 0.5509], ["N", 0.0, 0.5, 0.5372], ["N", 0.1667, 0.8333, 0.5372], ["N", 0.0, 0.0, 0.5372], ["N", 0.1667, 0.3333, 0.5372], ["N", 0.3333, 0.6667, 0.5372], ["N", 0.3333, 0.1667, 0.5372], ["N", 0.5, 0.5, 0.5372], ["N", 0.6667, 0.8333, 0.5372], ["N", 0.5, 0.0, 0.5372], ["N", 0.6667, 0.3333, 0.5372], ["N", 0.8333, 0.6667, 0.5372], ["N", 0.8333, 0.1667, 0.5372], ["Ga", 0.0, 0.5, 0.4948], ["Ga", 0.1667, 0.8333, 0.4948], ["Ga", 0.0, 0.0, 0.4948], ["Ga", 0.1667, 0.3333, 0.4948], ["Ga", 0.3333, 0.6667, 0.4948], ["Ga", 0.3333, 0.1667, 0.4948], ["Ga", 0.5, 0.5, 0.4948], ["Ga", 0.6667, 0.8333, 0.4948], ["Ga", 0.5, 0.0, 0.4948], ["Ga", 0.6667, 0.3333, 0.4948], ["Ga", 0.8333, 0.6667, 0.4948], ["Ga", 0.8333, 0.1667, 0.4948], ["N", 0.1667, 0.6667, 0.481], ["N", 0.3333, 1.0, 0.481], ["N", 0.1667, 0.1667, 0.481], ["N", 0.3333, 0.5, 0.481], ["N", 0.5, 0.8333, 0.481], ["N", 0.5, 0.3333, 0.481], ["N", 0.6667, 0.6667, 0.481], ["N", 0.8333, 1.0, 0.481], ["N", 0.6667, 0.1667, 0.481], ["N", 0.8333, 0.5, 0.481], ["N", 0.0, 0.8333, 0.481], ["N", 1.0, 0.3333, 0.481], ["Ga", 0.1667, 0.6667, 0.4386], ["Ga", 0.3333, 1.0, 0.4386], ["Ga", 0.1667, 0.1667, 0.4386], ["Ga", 0.3333, 0.5, 0.4386], ["Ga", 0.5, 0.8333, 0.4386], ["Ga", 0.5, 0.3333, 0.4386], ["Ga", 0.6667, 0.6667, 0.4386], ["Ga", 0.8333, 1.0, 0.4386], ["Ga", 0.6667, 0.1667, 0.4386], ["Ga", 0.8333, 0.5, 0.4386], ["Ga", 0.0, 0.8333, 0.4386], ["Ga", 1.0, 0.3333, 0.4386], ["N", 0.0, 0.5, 0.4248], ["N", 0.1667, 0.8333, 0.4248], ["N", 0.0, 0.0, 0.4248], ["N", 0.1667, 0.3333, 0.4248], ["N", 0.3333, 0.6667, 0.4248], ["N", 0.3333, 0.1667, 0.4248], ["N", 0.5, 0.5, 0.4248], ["N", 0.6667, 0.8333, 0.4248], ["N", 0.5, 0.0, 0.4248], ["N", 0.6667, 0.3333, 0.4248], ["N", 0.8333, 0.6667, 0.4248], ["N", 0.8333, 0.1667, 0.4248], ["Ga", 0.0, 0.5, 0.3824], ["Ga", 0.1667, 0.8333, 0.3824], ["Ga", 0.0, 0.0, 0.3824], ["Ga", 0.1667, 0.3333, 0.3824], ["Ga", 0.3333, 0.6667, 0.3824], ["Ga", 0.3333, 0.1667, 0.3824], ["Ga", 0.5, 0.5, 0.3824], ["Ga", 0.6667, 0.8333, 0.3824], ["Ga", 0.5, 0.0, 0.3824], ["Ga", 0.6667, 0.3333, 0.3824], ["Ga", 0.8333, 0.6667, 0.3824], ["Ga", 0.8333, 0.1667, 0.3824], ["N", 0.1667, 0.6667, 0.3686], ["N", 0.3333, 1.0, 0.3686], ["N", 0.1667, 0.1667, 0.3686], ["N", 0.3333, 0.5, 0.3686], ["N", 0.5, 0.8333, 0.3686], ["N", 0.5, 0.3333, 0.3686], ["N", 0.6667, 0.6667, 0.3686], ["N", 0.8333, 1.0, 0.3686], ["N", 0.6667, 0.1667, 0.3686], ["N", 0.8333, 0.5, 0.3686], ["N", 0.0, 0.8333, 0.3686], ["N", 1.0, 0.3333, 0.3686], ["H", 0.3333, 1.0, 0.3465], ["H", 0.1667, 0.1667, 0.3465], ["H", 0.3333, 0.5, 0.3465], ["H", 0.5, 0.8333, 0.3465], ["H", 0.6667, 0.6667, 0.3465], ["H", 0.6667, 0.1667, 0.3465], ["H", 0.8333, 0.5, 0.3465], ["H", 0.0, 0.8333, 0.3465], ["H", 1.0, 0.3333, 0.3465], ["Ga", 0.0001, 0.5038, 0.0017], ["Ga", 0.1706, 0.8352, 0.0003], ["Ga", 0.0039, 0.0046, 0.0002], ["Ga", 0.1703, 0.3343, 0.0009], ["Ga", 0.3327, 0.6663, 0.0007], ["Ga", 0.3324, 0.1648, 0.9999], ["Ga", 0.5011, 0.5035, 0.9995], ["Ga", 0.6707, 0.8337, 1.0], ["Ga", 0.5031, 0.0036, 0.9991], ["Ga", 0.6692, 0.3342, 0.0003], ["Ga", 0.8333, 0.6657, 0.9988], ["Ga", 0.835, 0.1712, 0.0029], ["N", 0.1688, 0.6692, 0.0148], ["N", 0.3357, 0.0014, 0.0142], ["N", 0.1691, 0.1678, 0.0148], ["N", 0.3353, 0.5019, 0.0146], ["N", 0.5025, 0.8345, 0.0124], ["N", 0.4996, 0.3342, 0.0123], ["N", 0.6686, 0.6674, 0.0139], ["N", 0.8354, 0.001, 0.0145], ["N", 0.666, 0.168, 0.0148], ["N", 0.8329, 0.5018, 0.015], ["N", 0.0012, 0.8345, 0.0123], ["N", 0.0053, 0.3386, 0.0141], ["Ga", 0.1672, 0.6672, 0.0565], ["Ga", 0.3338, 0.0002, 0.0561], ["Ga", 0.1671, 0.1667, 0.0565], ["Ga", 0.3339, 0.5003, 0.0563], ["Ga", 0.5005, 0.8337, 0.0555], ["Ga", 0.4999, 0.3335, 0.0555], ["Ga", 0.6672, 0.6667, 0.056], ["Ga", 0.8337, 0.9996, 0.0564], ["Ga", 0.6658, 0.1667, 0.0565], ["Ga", 0.833, 0.5004, 0.0565], ["Ga", 0.0, 0.8332, 0.0555], ["Ga", 0.0014, 0.3346, 0.0565], ["N", 0.0, 0.5, 0.0701], ["N", 0.1667, 0.8333, 0.0701], ["N", 0.0, 0.0, 0.0701], ["N", 0.1667, 0.3333, 0.0701], ["N", 0.3333, 0.6667, 0.0701], ["N", 0.3333, 0.1667, 0.0701], ["N", 0.5, 0.5, 0.0701], ["N", 0.6667, 0.8333, 0.0701], ["N", 0.5, 0.0, 0.0701], ["N", 0.6667, 0.3333, 0.0701], ["N", 0.8333, 0.6667, 0.0701], ["N", 0.8333, 0.1667, 0.0701], ["Ga", 0.0, 0.5, 0.1124], ["Ga", 0.1667, 0.8333, 0.1124], ["Ga", 0.0, 0.0, 0.1124], ["Ga", 0.1667, 0.3333, 0.1124], ["Ga", 0.3333, 0.6667, 0.1124], ["Ga", 0.3333, 0.1667, 0.1124], ["Ga", 0.5, 0.5, 0.1124], ["Ga", 0.6667, 0.8333, 0.1124], ["Ga", 0.5, 0.0, 0.1124], ["Ga", 0.6667, 0.3333, 0.1124], ["Ga", 0.8333, 0.6667, 0.1124], ["Ga", 0.8333, 0.1667, 0.1124], ["N", 0.1667, 0.6667, 0.1263], ["N", 0.3333, 1.0, 0.1263], ["N", 0.1667, 0.1667, 0.1263], ["N", 0.3333, 0.5, 0.1263], ["N", 0.5, 0.8333, 0.1263], ["N", 0.5, 0.3333, 0.1263], ["N", 0.6667, 0.6667, 0.1263], ["N", 0.8333, 1.0, 0.1263], ["N", 0.6667, 0.1667, 0.1263], ["N", 0.8333, 0.5, 0.1263], ["N", 0.0, 0.8333, 0.1263], ["N", 1.0, 0.3333, 0.1263], ["Ga", 0.1667, 0.6667, 0.1686], ["Ga", 0.3333, 1.0, 0.1686], ["Ga", 0.1667, 0.1667, 0.1686], ["Ga", 0.3333, 0.5, 0.1686], ["Ga", 0.5, 0.8333, 0.1686], ["Ga", 0.5, 0.3333, 0.1686], ["Ga", 0.6667, 0.6667, 0.1686], ["Ga", 0.8333, 1.0, 0.1686], ["Ga", 0.6667, 0.1667, 0.1686], ["Ga", 0.8333, 0.5, 0.1686], ["Ga", 0.0, 0.8333, 0.1686], ["Ga", 1.0, 0.3333, 0.1686], ["N", 0.0, 0.5, 0.1825], ["N", 0.1667, 0.8333, 0.1825], ["N", 0.0, 0.0, 0.1825], ["N", 0.1667, 0.3333, 0.1825], ["N", 0.3333, 0.6667, 0.1825], ["N", 0.3333, 0.1667, 0.1825], ["N", 0.5, 0.5, 0.1825], ["N", 0.6667, 0.8333, 0.1825], ["N", 0.5, 0.0, 0.1825], ["N", 0.6667, 0.3333, 0.1825], ["N", 0.8333, 0.6667, 0.1825], ["N", 0.8333, 0.1667, 0.1825], ["Ga", 0.0, 0.5, 0.2248], ["Ga", 0.1667, 0.8333, 0.2248], ["Ga", 0.0, 0.0, 0.2248], ["Ga", 0.1667, 0.3333, 0.2248], ["Ga", 0.3333, 0.6667, 0.2248], ["Ga", 0.3333, 0.1667, 0.2248], ["Ga", 0.5, 0.5, 0.2248], ["Ga", 0.6667, 0.8333, 0.2248], ["Ga", 0.5, 0.0, 0.2248], ["Ga", 0.6667, 0.3333, 0.2248], ["Ga", 0.8333, 0.6667, 0.2248], ["Ga", 0.8333, 0.1667, 0.2248], ["N", 0.1667, 0.6667, 0.2387], ["N", 0.3333, 1.0, 0.2387], ["N", 0.1667, 0.1667, 0.2387], ["N", 0.3333, 0.5, 0.2387], ["N", 0.5, 0.8333, 0.2387], ["N", 0.5, 0.3333, 0.2387], ["N", 0.6667, 0.6667, 0.2387], ["N", 0.8333, 1.0, 0.2387], ["N", 0.6667, 0.1667, 0.2387], ["N", 0.8333, 0.5, 0.2387], ["N", 0.0, 0.8333, 0.2387], ["N", 1.0, 0.3333, 0.2387], ["H", 0.3333, 1.0, 0.2608], ["H", 0.1667, 0.1667, 0.2608], ["H", 0.3333, 0.5, 0.2608], ["H", 0.5, 0.8333, 0.2608], ["H", 0.6667, 0.6667, 0.2608], ["H", 0.6667, 0.1667, 0.2608], ["H", 0.8333, 0.5, 0.2608], ["H", 0.0, 0.8333, 0.2608], ["H", 1.0, 0.3333, 0.2608], ["O", 0.3976, 0.0198, 0.7799], ["O", 0.0115, 0.1315, 0.9118], ["Ta", 0.2939, 0.7986, 0.8574], ["Ta", 0.4999, 0.9606, 0.6868], ["O", 0.941, 0.1669, 0.8048], ["Ta", 0.6043, 0.0239, 0.8722], ["O", 0.3835, 0.1224, 0.8269], ["O", 0.6939, 0.3429, 0.7431], ["O", 0.4931, 0.6366, 0.9118], ["O", 0.7424, 0.5759, 0.8258], ["O", 0.5477, 0.3307, 0.8629], ["Zr", 0.6397, 0.4889, 0.7378], ["O", 0.0167, 0.0426, 0.9605], ["O", 0.8462, 0.1369, 0.6457], ["O", 0.9884, 0.4946, 0.6463], ["O", 0.8127, 0.6488, 0.9589], ["O", 0.2718, 0.1534, 0.6448], ["O", 0.5198, 0.5585, 0.6485], ["O", 0.0011, 0.6272, 0.9127], ["Ta", 0.0062, 0.4377, 0.8821], ["O", 0.5067, 0.558, 0.7129], ["O", 0.3044, 0.1353, 0.9597], ["O", 0.0047, 0.2803, 0.8668], ["O", 0.7358, 0.9797, 0.8528], ["O", 0.2427, 0.9333, 0.8617], ["Ta", 0.7381, 0.2281, 0.7212], ["O", 0.4967, 0.0173, 0.9599], ["Ta", 0.831, 0.7265, 0.7989], ["Ta", 0.8876, 0.0237, 0.8771], ["Zr", 0.3628, 0.0065, 0.9318], ["O", 0.813, 0.862, 0.9034], ["O", 0.1586, 0.6108, 0.8676], ["O", 0.2689, 0.2485, 0.8581], ["Ta", 0.3171, 0.4442, 0.7362], ["O", 0.2948, 0.6576, 0.6477], ["O", 0.0124, 0.0385, 0.8507], ["O", 0.7806, 0.6427, 0.7629], ["Ta", 0.1558, 0.5143, 0.6684], ["Ta", 0.5411, 0.0923, 0.8059], ["O", 0.278, 0.818, 0.9108], ["O", 0.2392, 0.7377, 0.8175], ["O", 0.2515, 0.0914, 0.9066], ["Zr", 0.2122, 0.999, 0.7959], ["O", 0.9966, 0.0684, 0.6937], ["Ta", 0.1405, 0.0088, 0.6672], ["Ta", 0.1514, 0.5794, 0.7918], ["O", 0.2459, 0.1105, 0.7006], ["O", 0.6667, 0.1863, 0.8469], ["Ta", 0.3418, 0.5127, 0.9339], ["O", 0.8538, 0.3545, 0.6941], ["Ta", 0.8237, 0.493, 0.6678], ["O", 0.7088, 0.529, 0.9116], ["O", 0.9725, 0.975, 0.6446], ["O", 0.4889, 0.9978, 0.6489], ["Ta", 0.3626, 0.1559, 0.8661], ["Ta", 0.5789, 0.6836, 0.6799], ["Ta", 0.7018, 0.3885, 0.8387], ["O", 0.1761, 0.2545, 0.7398], ["Zr", 0.1269, 0.2537, 0.8283], ["O", 0.1654, 0.9692, 0.7534], ["Ta", 0.1414, 0.7703, 0.7202], ["O", 0.6821, 0.3532, 0.6469], ["O", 0.7742, 0.8584, 0.798], ["O", 0.7046, 0.843, 0.9597], ["O", 0.1956, 0.8321, 0.9605], ["O", 0.1658, 0.8716, 0.649], ["O", 0.6485, 0.0238, 0.7883], ["O", 0.4861, 0.7803, 0.6907], ["O", 0.9954, 0.5409, 0.9627], ["O", 0.4991, 0.5399, 0.9602], ["O", 0.2671, 0.5365, 0.7617], ["Ta", 0.828, 0.9967, 0.6707], ["O", 0.4614, 0.8344, 0.8787], ["O", 0.8741, 0.4512, 0.858], ["O", 0.2989, 0.6362, 0.9608], ["O", 0.0194, 0.825, 0.8054], ["O", 0.6721, 0.8491, 0.6466], ["O", 0.8502, 0.6469, 0.646], ["O", 0.1417, 0.6967, 0.7566], ["O", 0.1848, 0.1567, 0.7996], ["O", 0.4862, 0.0919, 0.8939], ["O", 0.2375, 0.4834, 0.7017], ["O", 0.0762, 0.6181, 0.6952], ["O", 0.1801, 0.4457, 0.8149], ["O", 0.8285, 0.1732, 0.7483], ["Ta", 0.8214, 0.4843, 0.9348], ["Zr", 0.8317, 0.033, 0.9402], ["O", 0.547, 0.124, 0.709], ["O", 0.3224, 0.8785, 0.7066], ["O", 0.1462, 0.3678, 0.647], ["O", 0.0462, 0.8623, 0.7054], ["O", 0.3023, 0.3476, 0.9139], ["Ta", 0.0989, 0.0627, 0.7292], ["Ta", 0.8272, 0.0454, 0.7782], ["Ta", 0.1571, 0.6702, 0.9354], ["O", 0.927, 0.9951, 0.7515], ["O", 0.4728, 0.9485, 0.8354], ["O", 0.2078, 0.3332, 0.9617], ["O", 0.739, 0.0632, 0.9036], ["O", 0.9709, 0.5007, 0.7976], ["Ta", 0.1813, 0.1762, 0.9339], ["O", 0.1691, 0.5092, 0.9166], ["O", 0.451, 0.4119, 0.7563], ["O", 0.6963, 0.3555, 0.9612], ["Zr", 0.6828, 0.6818, 0.9289], ["O", 0.7067, 0.0395, 0.6956], ["O", 0.757, 0.8089, 0.6925], ["O", 0.6409, 0.2978, 0.8027], ["O", 0.8367, 0.1735, 0.964], ["O", 0.7314, 0.5254, 0.6985], ["O", 0.8673, 0.3641, 0.9124]]}, "structure_after_r2scan": {"lattice_angstrom": [[9.567, 5.524, 0.0], [-9.567, 5.524, 0.0], [0.0, 0.0, 46.204]], "sites_fractional": [["Ga", 0.9969, 0.4965, 0.6053], ["Ga", 0.166, 0.8361, 0.6088], ["Ga", 0.9952, 0.9961, 0.6034], ["Ga", 0.1641, 0.332, 0.6072], ["Ga", 0.3296, 0.6638, 0.6076], ["Ga", 0.331, 0.1683, 0.6059], ["Ga", 0.5041, 0.5042, 0.6089], ["Ga", 0.6681, 0.8311, 0.6065], ["Ga", 0.4994, 0.9974, 0.6082], ["Ga", 0.6675, 0.3329, 0.6071], ["Ga", 0.8373, 0.6648, 0.6073], ["Ga", 0.8351, 0.163, 0.6077], ["N", 0.1652, 0.6687, 0.594], ["N", 0.3351, 0.0012, 0.594], ["N", 0.1634, 0.167, 0.5924], ["N", 0.3345, 0.4994, 0.5942], ["N", 0.498, 0.8296, 0.5944], ["N", 0.5004, 0.3352, 0.5945], ["N", 0.6707, 0.6659, 0.5933], ["N", 0.8296, 0.9969, 0.5915], ["N", 0.6665, 0.1639, 0.5947], ["N", 0.8321, 0.4971, 0.5921], ["N", 0.001, 0.8308, 0.5925], ["N", 0.998, 0.3303, 0.5926], ["Ga", 0.1666, 0.6676, 0.5515], ["Ga", 0.3335, 0.9997, 0.5515], ["Ga", 0.1663, 0.1674, 0.5506], ["Ga", 0.3338, 0.4999, 0.5517], ["Ga", 0.4997, 0.8328, 0.5516], ["Ga", 0.5005, 0.3344, 0.5516], ["Ga", 0.6676, 0.6665, 0.5513], ["Ga", 0.8324, 0.9998, 0.5502], ["Ga", 0.6669, 0.1663, 0.5518], ["Ga", 0.8331, 0.4999, 0.5506], ["Ga", 0.0001, 0.832, 0.5508], ["Ga", 0.9996, 0.3324, 0.5509], ["N", 0.0, 0.5, 0.5372], ["N", 0.1667, 0.8333, 0.5372], ["N", 0.0, 0.0, 0.5372], ["N", 0.1667, 0.3333, 0.5372], ["N", 0.3333, 0.6667, 0.5372], ["N", 0.3333, 0.1667, 0.5372], ["N", 0.5, 0.5, 0.5372], ["N", 0.6667, 0.8333, 0.5372], ["N", 0.5, 0.0, 0.5372], ["N", 0.6667, 0.3333, 0.5372], ["N", 0.8333, 0.6667, 0.5372], ["N", 0.8333, 0.1667, 0.5372], ["Ga", 0.0, 0.5, 0.4948], ["Ga", 0.1667, 0.8333, 0.4948], ["Ga", 0.0, 0.0, 0.4948], ["Ga", 0.1667, 0.3333, 0.4948], ["Ga", 0.3333, 0.6667, 0.4948], ["Ga", 0.3333, 0.1667, 0.4948], ["Ga", 0.5, 0.5, 0.4948], ["Ga", 0.6667, 0.8333, 0.4948], ["Ga", 0.5, 0.0, 0.4948], ["Ga", 0.6667, 0.3333, 0.4948], ["Ga", 0.8333, 0.6667, 0.4948], ["Ga", 0.8333, 0.1667, 0.4948], ["N", 0.1667, 0.6667, 0.481], ["N", 0.3333, 1.0, 0.481], ["N", 0.1667, 0.1667, 0.481], ["N", 0.3333, 0.5, 0.481], ["N", 0.5, 0.8333, 0.481], ["N", 0.5, 0.3333, 0.481], ["N", 0.6667, 0.6667, 0.481], ["N", 0.8333, 1.0, 0.481], ["N", 0.6667, 0.1667, 0.481], ["N", 0.8333, 0.5, 0.481], ["N", 0.0, 0.8333, 0.481], ["N", 1.0, 0.3333, 0.481], ["Ga", 0.1667, 0.6667, 0.4386], ["Ga", 0.3333, 1.0, 0.4386], ["Ga", 0.1667, 0.1667, 0.4386], ["Ga", 0.3333, 0.5, 0.4386], ["Ga", 0.5, 0.8333, 0.4386], ["Ga", 0.5, 0.3333, 0.4386], ["Ga", 0.6667, 0.6667, 0.4386], ["Ga", 0.8333, 1.0, 0.4386], ["Ga", 0.6667, 0.1667, 0.4386], ["Ga", 0.8333, 0.5, 0.4386], ["Ga", 0.0, 0.8333, 0.4386], ["Ga", 1.0, 0.3333, 0.4386], ["N", 0.0, 0.5, 0.4248], ["N", 0.1667, 0.8333, 0.4248], ["N", 0.0, 0.0, 0.4248], ["N", 0.1667, 0.3333, 0.4248], ["N", 0.3333, 0.6667, 0.4248], ["N", 0.3333, 0.1667, 0.4248], ["N", 0.5, 0.5, 0.4248], ["N", 0.6667, 0.8333, 0.4248], ["N", 0.5, 0.0, 0.4248], ["N", 0.6667, 0.3333, 0.4248], ["N", 0.8333, 0.6667, 0.4248], ["N", 0.8333, 0.1667, 0.4248], ["Ga", 0.0, 0.5, 0.3824], ["Ga", 0.1667, 0.8333, 0.3824], ["Ga", 0.0, 0.0, 0.3824], ["Ga", 0.1667, 0.3333, 0.3824], ["Ga", 0.3333, 0.6667, 0.3824], ["Ga", 0.3333, 0.1667, 0.3824], ["Ga", 0.5, 0.5, 0.3824], ["Ga", 0.6667, 0.8333, 0.3824], ["Ga", 0.5, 0.0, 0.3824], ["Ga", 0.6667, 0.3333, 0.3824], ["Ga", 0.8333, 0.6667, 0.3824], ["Ga", 0.8333, 0.1667, 0.3824], ["N", 0.1667, 0.6667, 0.3686], ["N", 0.3333, 1.0, 0.3686], ["N", 0.1667, 0.1667, 0.3686], ["N", 0.3333, 0.5, 0.3686], ["N", 0.5, 0.8333, 0.3686], ["N", 0.5, 0.3333, 0.3686], ["N", 0.6667, 0.6667, 0.3686], ["N", 0.8333, 1.0, 0.3686], ["N", 0.6667, 0.1667, 0.3686], ["N", 0.8333, 0.5, 0.3686], ["N", 0.0, 0.8333, 0.3686], ["N", 1.0, 0.3333, 0.3686], ["H", 0.3333, 1.0, 0.3465], ["H", 0.1667, 0.1667, 0.3465], ["H", 0.3333, 0.5, 0.3465], ["H", 0.5, 0.8333, 0.3465], ["H", 0.6667, 0.6667, 0.3465], ["H", 0.6667, 0.1667, 0.3465], ["H", 0.8333, 0.5, 0.3465], ["H", 0.0, 0.8333, 0.3465], ["H", 1.0, 0.3333, 0.3465], ["Ga", 0.9991, 0.5033, 0.0015], ["Ga", 0.1698, 0.8345, 0.0002], ["Ga", 0.0029, 0.0041, 0.0005], ["Ga", 0.1696, 0.334, 0.001], ["Ga", 0.3317, 0.6657, 0.0003], ["Ga", 0.3312, 0.1641, 0.0002], ["Ga", 0.5004, 0.5031, 0.9995], ["Ga", 0.6695, 0.8331, 0.9999], ["Ga", 0.5022, 0.0031, 0.9991], ["Ga", 0.6679, 0.3337, 0.0001], ["Ga", 0.8327, 0.6655, 0.9986], ["Ga", 0.8341, 0.1711, 0.0027], ["N", 0.1681, 0.6685, 0.0146], ["N", 0.3347, 0.0005, 0.0142], ["N", 0.1683, 0.1677, 0.0149], ["N", 0.3349, 0.5019, 0.0144], ["N", 0.5014, 0.8338, 0.0124], ["N", 0.4988, 0.334, 0.0124], ["N", 0.6682, 0.667, 0.0137], ["N", 0.8344, 0.0008, 0.0144], ["N", 0.6652, 0.1679, 0.0147], ["N", 0.8321, 0.5014, 0.0147], ["N", 0.0008, 0.834, 0.0123], ["N", 0.0047, 0.3385, 0.0141], ["Ga", 0.1671, 0.6671, 0.0564], ["Ga", 0.3337, 0.0001, 0.0561], ["Ga", 0.167, 0.1667, 0.0566], ["Ga", 0.3338, 0.5004, 0.0563], ["Ga", 0.5003, 0.8337, 0.0555], ["Ga", 0.4998, 0.3336, 0.0555], ["Ga", 0.6671, 0.6666, 0.0559], ["Ga", 0.8334, 0.9996, 0.0564], ["Ga", 0.6657, 0.1667, 0.0564], ["Ga", 0.8329, 0.5004, 0.0563], ["Ga", 0.9998, 0.833, 0.0555], ["Ga", 0.0013, 0.3346, 0.0564], ["N", 0.0, 0.5, 0.0701], ["N", 0.1667, 0.8333, 0.0701], ["N", 0.0, 0.0, 0.0701], ["N", 0.1667, 0.3333, 0.0701], ["N", 0.3333, 0.6667, 0.0701], ["N", 0.3333, 0.1667, 0.0701], ["N", 0.5, 0.5, 0.0701], ["N", 0.6667, 0.8333, 0.0701], ["N", 0.5, 0.0, 0.0701], ["N", 0.6667, 0.3333, 0.0701], ["N", 0.8333, 0.6667, 0.0701], ["N", 0.8333, 0.1667, 0.0701], ["Ga", 0.0, 0.5, 0.1124], ["Ga", 0.1667, 0.8333, 0.1124], ["Ga", 0.0, 0.0, 0.1124], ["Ga", 0.1667, 0.3333, 0.1124], ["Ga", 0.3333, 0.6667, 0.1124], ["Ga", 0.3333, 0.1667, 0.1124], ["Ga", 0.5, 0.5, 0.1124], ["Ga", 0.6667, 0.8333, 0.1124], ["Ga", 0.5, 0.0, 0.1124], ["Ga", 0.6667, 0.3333, 0.1124], ["Ga", 0.8333, 0.6667, 0.1124], ["Ga", 0.8333, 0.1667, 0.1124], ["N", 0.1667, 0.6667, 0.1263], ["N", 0.3333, 1.0, 0.1263], ["N", 0.1667, 0.1667, 0.1263], ["N", 0.3333, 0.5, 0.1263], ["N", 0.5, 0.8333, 0.1263], ["N", 0.5, 0.3333, 0.1263], ["N", 0.6667, 0.6667, 0.1263], ["N", 0.8333, 1.0, 0.1263], ["N", 0.6667, 0.1667, 0.1263], ["N", 0.8333, 0.5, 0.1263], ["N", 0.0, 0.8333, 0.1263], ["N", 1.0, 0.3333, 0.1263], ["Ga", 0.1667, 0.6667, 0.1686], ["Ga", 0.3333, 1.0, 0.1686], ["Ga", 0.1667, 0.1667, 0.1686], ["Ga", 0.3333, 0.5, 0.1686], ["Ga", 0.5, 0.8333, 0.1686], ["Ga", 0.5, 0.3333, 0.1686], ["Ga", 0.6667, 0.6667, 0.1686], ["Ga", 0.8333, 1.0, 0.1686], ["Ga", 0.6667, 0.1667, 0.1686], ["Ga", 0.8333, 0.5, 0.1686], ["Ga", 0.0, 0.8333, 0.1686], ["Ga", 1.0, 0.3333, 0.1686], ["N", 0.0, 0.5, 0.1825], ["N", 0.1667, 0.8333, 0.1825], ["N", 0.0, 0.0, 0.1825], ["N", 0.1667, 0.3333, 0.1825], ["N", 0.3333, 0.6667, 0.1825], ["N", 0.3333, 0.1667, 0.1825], ["N", 0.5, 0.5, 0.1825], ["N", 0.6667, 0.8333, 0.1825], ["N", 0.5, 0.0, 0.1825], ["N", 0.6667, 0.3333, 0.1825], ["N", 0.8333, 0.6667, 0.1825], ["N", 0.8333, 0.1667, 0.1825], ["Ga", 0.0, 0.5, 0.2248], ["Ga", 0.1667, 0.8333, 0.2248], ["Ga", 0.0, 0.0, 0.2248], ["Ga", 0.1667, 0.3333, 0.2248], ["Ga", 0.3333, 0.6667, 0.2248], ["Ga", 0.3333, 0.1667, 0.2248], ["Ga", 0.5, 0.5, 0.2248], ["Ga", 0.6667, 0.8333, 0.2248], ["Ga", 0.5, 0.0, 0.2248], ["Ga", 0.6667, 0.3333, 0.2248], ["Ga", 0.8333, 0.6667, 0.2248], ["Ga", 0.8333, 0.1667, 0.2248], ["N", 0.1667, 0.6667, 0.2387], ["N", 0.3333, 1.0, 0.2387], ["N", 0.1667, 0.1667, 0.2387], ["N", 0.3333, 0.5, 0.2387], ["N", 0.5, 0.8333, 0.2387], ["N", 0.5, 0.3333, 0.2387], ["N", 0.6667, 0.6667, 0.2387], ["N", 0.8333, 1.0, 0.2387], ["N", 0.6667, 0.1667, 0.2387], ["N", 0.8333, 0.5, 0.2387], ["N", 0.0, 0.8333, 0.2387], ["N", 1.0, 0.3333, 0.2387], ["H", 0.3333, 1.0, 0.2608], ["H", 0.1667, 0.1667, 0.2608], ["H", 0.3333, 0.5, 0.2608], ["H", 0.5, 0.8333, 0.2608], ["H", 0.6667, 0.6667, 0.2608], ["H", 0.6667, 0.1667, 0.2608], ["H", 0.8333, 0.5, 0.2608], ["H", 0.0, 0.8333, 0.2608], ["H", 1.0, 0.3333, 0.2608], ["O", 0.3979, 0.0091, 0.784], ["O", 0.0105, 0.1318, 0.9126], ["Ta", 0.2901, 0.7932, 0.8576], ["Ta", 0.4983, 0.9268, 0.6858], ["O", 0.9475, 0.1631, 0.8039], ["Ta", 0.5989, 0.0172, 0.8739], ["O", 0.395, 0.1326, 0.8288], ["O", 0.6802, 0.3162, 0.7411], ["O", 0.4914, 0.6331, 0.9115], ["O", 0.7392, 0.5717, 0.8275], ["O", 0.5461, 0.3308, 0.8661], ["Zr", 0.6384, 0.4712, 0.7386], ["O", 0.0139, 0.0397, 0.9608], ["O", 0.8499, 0.1251, 0.6457], ["O", 0.9886, 0.4776, 0.6454], ["O", 0.814, 0.6494, 0.9585], ["O", 0.2926, 0.1707, 0.6447], ["O", 0.5293, 0.5436, 0.648], ["O", 0.9985, 0.6198, 0.9118], ["Ta", 0.0022, 0.4326, 0.8828], ["O", 0.506, 0.535, 0.7128], ["O", 0.301, 0.1323, 0.9602], ["O", 0.9957, 0.2701, 0.8677], ["O", 0.7343, 0.981, 0.8534], ["O", 0.2359, 0.9286, 0.8581], ["Ta", 0.7268, 0.1994, 0.7202], ["O", 0.4925, 0.0124, 0.9598], ["Ta", 0.8271, 0.7171, 0.7996], ["Ta", 0.8868, 0.0263, 0.8776], ["Zr", 0.3547, 0.0003, 0.9326], ["O", 0.8112, 0.8633, 0.904], ["O", 0.1534, 0.6042, 0.8672], ["O", 0.2671, 0.2451, 0.8599], ["Ta", 0.3167, 0.4247, 0.736], ["O", 0.2912, 0.6455, 0.6476], ["O", 0.0079, 0.0305, 0.8515], ["O", 0.7762, 0.6241, 0.7644], ["Ta", 0.1554, 0.4979, 0.668], ["Ta", 0.5479, 0.0928, 0.808], ["O", 0.2691, 0.8139, 0.9098], ["O", 0.2446, 0.7302, 0.8178], ["O", 0.2464, 0.0855, 0.9073], ["Zr", 0.2165, 0.9911, 0.8021], ["O", 0.0121, 0.0515, 0.6922], ["Ta", 0.159, 0.0233, 0.6655], ["Ta", 0.1618, 0.5675, 0.7926], ["O", 0.2466, 0.0693, 0.7014], ["O", 0.6609, 0.1828, 0.8489], ["Ta", 0.3415, 0.5096, 0.9339], ["O", 0.8351, 0.3266, 0.6926], ["Ta", 0.8317, 0.4872, 0.6691], ["O", 0.7099, 0.5313, 0.9111], ["O", 0.9841, 0.9761, 0.643], ["O", 0.4932, 0.9771, 0.6484], ["Ta", 0.3647, 0.1568, 0.8679], ["Ta", 0.5994, 0.6608, 0.6805], ["Ta", 0.6978, 0.3854, 0.8407], ["O", 0.1836, 0.2345, 0.7362], ["Zr", 0.1271, 0.2469, 0.83], ["O", 0.1836, 0.9841, 0.7595], ["Ta", 0.1371, 0.7356, 0.7198], ["O", 0.6908, 0.3524, 0.6466], ["O", 0.77, 0.8495, 0.7976], ["O", 0.7014, 0.8415, 0.9598], ["O", 0.1923, 0.8284, 0.9602], ["O", 0.1708, 0.8765, 0.6482], ["O", 0.6557, 0.0269, 0.7896], ["O", 0.5007, 0.7539, 0.6891], ["O", 0.9927, 0.5379, 0.9624], ["O", 0.4977, 0.5362, 0.96], ["O", 0.2638, 0.5113, 0.7623], ["Ta", 0.8375, 0.9842, 0.6704], ["O", 0.4576, 0.8276, 0.8795], ["O", 0.8752, 0.4469, 0.8573], ["O", 0.2975, 0.6346, 0.9603], ["O", 0.0154, 0.8132, 0.8054], ["O", 0.689, 0.8342, 0.6462], ["O", 0.8604, 0.6396, 0.646], ["O", 0.1562, 0.6804, 0.7561], ["O", 0.1889, 0.1505, 0.8033], ["O", 0.4774, 0.0832, 0.8947], ["O", 0.2371, 0.474, 0.7019], ["O", 0.0471, 0.5833, 0.6941], ["O", 0.1908, 0.4407, 0.8171], ["O", 0.8259, 0.1548, 0.7469], ["Ta", 0.8182, 0.4832, 0.9349], ["Zr", 0.8305, 0.0318, 0.9409], ["O", 0.5343, 0.0808, 0.71], ["O", 0.3126, 0.8327, 0.7021], ["O", 0.152, 0.3554, 0.6466], ["O", 0.0374, 0.8285, 0.7166], ["O", 0.302, 0.3442, 0.9141], ["Ta", 0.0993, 0.0326, 0.7314], ["Ta", 0.829, 0.0368, 0.7788], ["Ta", 0.154, 0.6653, 0.9352], ["O", 0.9304, 0.9855, 0.7519], ["O", 0.4724, 0.9452, 0.8369], ["O", 0.205, 0.3316, 0.9617], ["O", 0.7346, 0.0602, 0.9048], ["O", 0.9811, 0.4854, 0.7955], ["Ta", 0.1787, 0.1741, 0.9346], ["O", 0.1666, 0.505, 0.9165], ["O", 0.4527, 0.3983, 0.757], ["O", 0.6903, 0.3538, 0.9608], ["Zr", 0.6817, 0.6823, 0.9287], ["O", 0.7088, 0.0184, 0.6945], ["O", 0.7742, 0.8011, 0.6925], ["O", 0.6465, 0.3002, 0.8042], ["O", 0.8358, 0.1746, 0.9638], ["O", 0.7286, 0.5224, 0.6977], ["O", 0.8602, 0.3599, 0.9123]]}, "definitions": "The barrier for holes is the channel's valence edge less the insulator's, and that for electrons is the insulator's conduction edge less the channel's. By our own rule, the glass's valence edge passes over one filled level for every 20 anions, which in oxides usually puts it 0.2 to 0.7 eV under the highest, and with nitrogen can put it further. Its conduction edge passes over up to as many empty levels that are spread over fewer than ten atoms.", "run_times": ["r²SCAN and HSE06 on the channel's crystal (4 atoms): 11 s on 16 vCPUs (Intel Xeon).", "melt, quench and vibrations of the glass with PET-MAD, 6 runs (102 atoms): 1,715 to 2,335 s each on 4 vCPUs (AMD EPYC).", "r²SCAN relaxation of the glass in the DFT code, 6 runs (102 atoms): 155 to 706 s each on 16 vCPUs (AMD EPYC, Intel Xeon).", "levels of the glass in the DFT code, once with HSE06 and twice with dielectric-dependent PBE0, 6 runs (102 atoms): 249 to 494 s each on 16 vCPUs (AMD EPYC, Intel Xeon).", "melt and quench of the insulator on the channel with PET-MAD, 10 runs (279 atoms): 646 to 1,707 s each on 16 vCPUs (AMD EPYC, Intel Xeon).", "r²SCAN relaxation of the stack in the DFT code, 10 runs (369 atoms): 388 to 2,560 s each on 16 vCPUs (AMD EPYC, Intel Xeon)."]}